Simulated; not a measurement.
{"formula": "PdPtAu2Sn6", "space_group": "P2_1/c", "property": "Mössbauer parameters", "of": {"nucleus": "197Au"}, "method": {"name": "r²SCAN", "program": "dft", "known_error": "Those of linear gold(I) were 11 to 38% too small, and those of square-planar gold(III) up to 1.9 mm/s off, most of all where the measured one is near zero."}, "notes": ["Spin–orbit coupling is left out, which can move the gradients at and beside Pt, Au and Sn. In our tests it moved some heavy elements' by next to nothing, and Bi's in Bi₂Se₃ by over half.", "The line was fitted to shifts from −1.47 to +2.45 mm/s, so one outside that range may be further off."], "structure": {"cell": {"a": 7.185, "b": 6.586, "c": 11.982, "beta": 126.44}, "sites": [["Pd", "2a", 0, 0, 0], ["Pt", "2d", 0.5, 0, 0.5], ["Au", "4e", 0.2056, 0.1637, 0.7291], ["Sn", "4e", 0.092, 0.1663, 0.411], ["Sn", "4e", 0.2534, 0.6519, 0.416], ["Sn", "4e", 0.4137, 0.5369, 0.7507]], "relaxed_in": "r²SCAN", "starting_structure": "a calculated one from the Alexandria database"}, "values": {"sites": {"Au": {"isomer_shift_mm_per_s": null, "quadrupole_splitting_mm_per_s": 1.59, "Vzz_1e21_V_per_m2": 14.6, "asymmetry": 0.4, "Vzz_axis": "at 88° to its shortest bond (to Sn)"}}}, "ground_state": {"method": "r²SCAN", "program": "dft", "energy_above_hull_meV_per_atom": 59, "magnetic_order": "none"}, "notes_on_the_results": {"notes": ["The parameters are for atoms at rest. Velocities are for the γ ray of 77.3 keV. The splitting has the sign of eQVzz, for the ground level's tabulated quadrupole moment Q of +547 mb (Stone, IAEA, INDC(NDS)-0833, 2021).", "At Au the isomer shift comes out as +3.22 mm/s.", "By Löwdin's projections in the DFT code, Au's d orbitals hold 9.61 electrons, and dxy + dx²−y² − (dxz + dyz)/2 − dz² is −0.06, with z along the axis of Vzz. These counts move charge from anions to cations, so they compare only between sites with like neighbours, and to about 0.03 electron. A positive imbalance makes Vzz more positive, but uneven p orbitals, which aren't counted, often outweigh it.", "The isomer shift is against a source in Pt, from the density at the nucleus by a straight line that is fitted to the measured shifts of 12 sites. It misses those by nearly a fifth of their range, so the shift isn't given as a value."]}, "run_times": {"this_property": ["r²SCAN single point with electric field gradients (20 atoms, 420 k-points): 67 s on 16 vCPUs (Intel Xeon).", "r²SCAN single point with electric field gradients on a coarser k-mesh as a check (20 atoms, 200 k-points): 3.5 min on 4 vCPUs (Intel Xeon).", "r²SCAN single point (20 atoms, 200 k-points): 1.7 min on 16 vCPUs (Intel Xeon).", "Together these used 59 vCPU-minutes."]}}